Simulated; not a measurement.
{"formula": "BaPt4Zn9", "space_group": "I4/mcm", "property": "optical response and colour of a metal", "method": {"name": "r²SCAN", "program": "dft", "known_error": "In our tests on 21 metals, its reflectance near 633 nm missed the measured one by 4 percentage points in the median, but by 19 to 28 in copper, TiN and AuAl₂, and in an earlier test by 38 in VN."}, "notes": ["The spectrum is that of independent particles, without local fields or spin–orbit coupling. The free electrons' damping isn't calculated, but taken as 0.1 eV. The transitions between bands are smeared by 0.1 eV, and their lifetimes, which would smooth peaks and dips, are left out.", "A reflectance is a flat surface's at normal incidence, and the colour is that of its mirror reflection in daylight. They and ε are means over polarisations. The film is free-standing and has that mean ε, and the sunlight is AM1.5G. The sphere is far smaller than the wavelength, and a value for a range is a mean over photon energy.", "The lowest plasmon is taken as the first energy at which ε₁ rises through zero with an ε₂ under 2, or under 5 if that zero is sharp. The strongest peak of energy loss can lie far higher. Over 8 eV ε₁ often grazes zero, so the plasmon can be many eV wide, and another zero could have counted. Its energy hasn't been tested against measurement."], "structure": {"cell": {"a": 8.64, "c": 12.358}, "sites": [["Ba", "4a", 0, 0, 0.25], ["Pt", "16l", 0.1737, 0.6737, 0.1172], ["Zn", "4d", 0, 0.5, 0], ["Zn", "16k", 0.0658, 0.1996, 0], ["Zn", "16l", 0.1231, 0.6231, 0.3174]], "relaxed_in": "r²SCAN", "starting_structure": "a guess, made by putting other elements into another crystal's structure, and relaxing or resizing it with learned potentials"}, "values": {"unscreened_plasma_energy_of_free_electrons_eV": 4.23, "polarisation_of_plasmon_and_onset": "none, as they are those of the mean ε", "lowest_plasmon_eV": 11.75, "interband_onset_eV": null, "reflectance_percent": {"450 nm": 54, "550 nm": 64, "633 nm": 70, "650 nm": 70}, "permittivity_at_633_nm": {"ε1": -13, "ε2": 14}, "interband_ε2": {"0.5 eV": 126, "0.75 eV": 58, "1 eV": 39, "1.25 eV": 29, "1.5 eV": 19, "2 eV": 13, "3 eV": 8.9, "5 eV": 5.2}, "plasmonic_quality_−ε1/ε2_at_633_nm": 0.92, "colour_CIELAB": {"L*": 84, "a*": 2, "b*": 9, "C*": 9}, "sunlight_absorbed_by_an_opaque_piece_percent": 29, "daylight_through_a_10_nm_film_percent": 33, "width_of_hyperbolic_range_eV": 0.0, "absorption_of_a_small_sphere_in_water_um2_per_um3": {"400 to 700 nm": 23, "700 to 1350 nm": 3.6}, "mean_interband_ε2_from_800_to_2500_nm": 47}, "ground_state": {"method": "r²SCAN", "program": "dft", "energy_above_hull_meV_per_atom": 0, "magnetic_order": "none"}, "notes_on_the_results": {"notes": ["The free electrons' plasma energy is 4.23 eV (4.2 across c and 4.3 along c). The mean ε₁ first rises through zero at 6.88 eV, but with an ε₂ of 3.6 that is too damped to count as a plasmon. With such a loss a zero counts only if its width is under a fifth of its energy, and this one's width is 5.21 eV. The lowest zero that is sharp, or has little loss, is the plasmon at 11.75 eV.", "The mean ε₂ of the transitions between bands is already over 1 at 0.3 eV, the lowest energy that is looked at, so no onset is given. A clear window, in which it stays under 1 just above the plasmon, is looked for only where the plasmon lies under 5 eV.", "At 633 nm, depending on the polarisation, it reflects 69% across c and 72% along c, a contrast of 3 points.", "The absorption of a small sphere of it in water has no strong, clear peak between 0.5 and 5 eV, but rises to 88 μm² per μm³ by 5 eV. The sphere's plasmon needs ε₁ near −3.5 and a small ε₂.", "From 6.87 eV to 8 eV, the highest that is looked at, ε₁ is negative for one polarisation and positive for another. But to count as hyperbolic it has to be larger in size than ε₂ in both, and no such range is 0.05 eV wide. Within that stretch it comes nearest at 7.83 eV, where ε is 0.55 + 4.4i across c and −0.49 + 4.0i along c."]}, "run_times": {"this_property": ["r²SCAN single point with independent-particle optics (28 atoms, 5×5×5 k-mesh, 378 bands, k·p interpolation between the k-points): 1.8 min on 16 vCPUs (Intel Xeon)."]}}